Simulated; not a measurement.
{"material": "amorphous Ga₂O₃", "defect": "Sn in place of Ga", "method": "These results are calculated by density functional theory, in the hybrid HSE06 unless a key names another functional. The film is modelled by 6 periodic cells, with no surface, which were chosen from 8 for a low energy and a wide gap. First the learned potential PET-MAD-S 1.6 quenched them from the melt at about 50 K/ps, with springs to keep hot anions from pairing. r²SCAN then aged each by keeping whichever of over 100 local disturbances lowered it, and r²SCAN+rVV10 relaxed it to zero stress. Plain r²SCAN then relaxed its atoms once more. Each site is a random Ga atom of a cell. The film only relaxes about the defect, and isn't melted or annealed with it, so an impurity that was there during growth may be bonded otherwise. Our plane-wave PAW DFT code relaxed each charge at fixed volume and spin, first in r²SCAN (500 eV) from distorted starts and from the neighbouring charges' structures, and then in HSE06 (450 eV) from the best of those, at the k-point (¼, ¼, ¼), with Γ too for the band edges. Spin–orbit coupling and zero-point motion are left out. Charged cells have Kumagai and Oba's correction, and vertical levels that of Gake et al., both in our own code, with the film's dielectric constants from perturbation theory in r²SCAN, at Γ in one to three of its cells.", "known_error": "In our tests, mostly on vacancies, H and main-group guests in oxides and nitrides, a site's thermodynamic level in HSE06 moved by 0.05 eV in VASP at the same structures (root mean square), by 0.2 in a cell four times as large, and by 0.2 with 60% more starts, which moved a mean of six sites by 0.1. Most hardly moved, and a few by 1 eV or more. Those starts moved HSE06's vertical levels by 0.4 eV, and formation energies in both HSE06 and r²SCAN by 0.2, apart from two sites in Si₃N₄. Where we compared them, HSE06's gaps of such cells lay from about 1.5 eV under measured ones (SiO₂ and AlN) to about 1 over (Nb₂O₅), so whether a level near an edge is in a real film's gap isn't settled.", "check_against_measurements": "In HSE06, eleven vertical levels in amorphous oxides were 0.9 eV from measured absorption, photoemission and detrapping energies (root mean square), which misses our bar of 0.6, though an absorption also has the attraction that these leave out. The error in a change was 1.2 eV, against 2.1 for predicting none. HSE06's thermodynamic levels in two silicate glasses failed against redox potentials in melts: under 80% of pairs were in order, and changes were worse than predicting none. A melt compensates each charge and these cells don't, and the errors follow the defect's charge, by about 1 eV for each unit.", "definitions": "A level is the Fermi level at which two relaxed charges are equal in energy, whatever barrier lies between them. A vertical level keeps the atoms of its first charge, and has no attraction between electron and hole. Each method's edges are its own highest filled and lowest empty levels of the same cell with nothing added. They can be tail states, and they and the film's own traps can lie on the miscoordinated atoms that a fast quench leaves. U is the level at which a charge gains an electron less that at which it loses one. It is given only at sites where every carrier is on or beside the defect, and the spin on the Sn changes in both steps with no bond between anions made or broken, so its mean needn't be the difference of the mean levels. A carrier counts as spread if under about half of it lies in a sphere of 15 atoms' volume. So small a cell can't hold a shallow, hydrogen-like state. A state with no unpaired electron is spin-restricted. Each method has its own state of each charge, which is the lowest that it found, except that one with a spread carrier has to be 0.7 eV lower to count, and one with a carrier trapped elsewhere 0.5 eV. Charges that weren't tried can be lower, as the film itself can trap further carriers. A bond is any contact within 0.45 Å of the covalent radii's sum that no third atom bridges at over 80°. Formation energies have the Fermi level at the method's own valence edge, and exchange atoms with grey Sn and α-Ga. They leave out what the glass itself gained, where undoing the defect shows a gain. If the Sn held all the change, its formal valence would be the charge plus 3.", "charges_tried": ["+1", "0", "−1"], "sites": 6, "levels": [{"charges": "+1/0", "above_valence_edge_in_hse06_ev": {"mean": 3.82, "standard_deviation": 0.32, "sites": 5}, "below_conduction_edge_in_hse06_ev": {"mean": -0.09, "standard_deviation": 0.3, "sites": 5}, "above_valence_edge_by_site_in_hse06_ev": [null, 3.33, 4.07, 3.79, 4.15, 3.75], "above_valence_edge_in_r2scan_ev": {"mean": 2.83, "standard_deviation": 0.35, "sites": 5}, "notes_on_hse06": ["At 4 of the 6 sites it lies above the conduction edge, so charge 0 is at best metastable.", "At 1 of the 6 sites there is no value, as a carrier is spread over the cell at charge 0."]}, {"charges": "0/−1", "above_valence_edge_in_hse06_ev": {"mean": 3.05, "standard_deviation": 0.4, "sites": 5}, "below_conduction_edge_in_hse06_ev": {"mean": 0.68, "standard_deviation": 0.36, "sites": 5}, "above_valence_edge_by_site_in_hse06_ev": [null, 3.01, 3.58, 2.46, 3.18, 3.01], "above_valence_edge_in_r2scan_ev": {"mean": 2.23, "standard_deviation": 0.39, "sites": 5}, "notes_on_hse06": ["At 1 of the 6 sites there is no value, as a carrier is spread over the cell at charge 0.", "At 1 of the 6 sites neither charge is the lowest anywhere in the gap."]}, {"charges": "+1/−1", "above_valence_edge_in_hse06_ev": {"mean": 3.51, "standard_deviation": 0.33, "sites": 6}, "below_conduction_edge_in_hse06_ev": {"mean": 0.24, "standard_deviation": 0.27, "sites": 6}, "above_valence_edge_by_site_in_hse06_ev": [3.89, 3.17, 3.83, 3.13, 3.66, 3.38], "above_valence_edge_in_r2scan_ev": {"mean": 2.61, "standard_deviation": 0.34, "sites": 6}, "notes_on_hse06": ["At 2 of the 6 sites it lies above the conduction edge, so charge −1 is at best metastable."]}], "vertical_levels": [{"from_charge": "0", "to_charge": "+1", "above_valence_edge_in_hse06_ev": {"mean": 1.79, "standard_deviation": 0.62, "sites": 5}, "below_conduction_edge_in_hse06_ev": {"mean": 1.94, "standard_deviation": 0.58, "sites": 5}, "above_valence_edge_by_site_in_hse06_ev": [null, 1.63, 2.61, 0.98, 2.16, 1.54], "notes_on_hse06": ["At 1 of the 6 sites there is no value, as a carrier lay away from the defect, the orbital nearest the gap wasn't the defect's, the changed state wasn't found on it, or a calculation failed. The mean leaves such sites out."]}, {"from_charge": "0", "to_charge": "−1", "above_valence_edge_in_hse06_ev": {"mean": 3.97, "standard_deviation": 0.24, "sites": 4}, "below_conduction_edge_in_hse06_ev": {"mean": -0.26, "standard_deviation": 0.21, "sites": 4}, "above_valence_edge_by_site_in_hse06_ev": [null, 3.93, null, 3.65, 4.2, 4.1], "notes_on_hse06": ["At 2 of the 6 sites there is no value, as a carrier lay away from the defect, the orbital nearest the gap wasn't the defect's, the changed state wasn't found on it, or a calculation failed. The mean leaves such sites out.", "At 3 of the 6 sites it lies within the conduction band."]}, {"from_charge": "−1", "to_charge": "0", "above_valence_edge_in_hse06_ev": {"mean": 1.63, "standard_deviation": 0.35, "sites": 6}, "below_conduction_edge_in_hse06_ev": {"mean": 2.12, "standard_deviation": 0.29, "sites": 6}, "above_valence_edge_by_site_in_hse06_ev": [1.97, 1.29, 1.9, 1.17, 1.92, 1.52]}], "u_by_charge_in_hse06_ev": {"0": {"mean": -0.77, "standard_deviation": 0.4, "sites": 5}}, "states_in_hse06": [{"charge": "+1", "sites_where_it_is_the_lowest_of_the_charges_tried_somewhere_in_the_gap": 6, "sites_by_unpaired_electrons": {"0": 6}, "bonds_of_the_added_Sn": {"O": {"mean_number": 5.5, "mean_length_angstrom": 2.05}}, "formation_energy_in_r2scan_ev": {"mean": -0.39, "standard_deviation": 0.26, "sites": 6}}, {"charge": "0", "sites_by_where_its_carriers_lie": {"on or beside the defect": 5, "some spread over the cell": 1}, "sites_where_it_is_the_lowest_of_the_charges_tried_somewhere_in_the_gap": 0, "sites_by_unpaired_electrons": {"1": 5}, "sites_by_element_with_most_spin": {"Sn": 5}, "spin_on_the_added_Sn_where_the_state_has_unpaired_electrons": {"mean": 0.41, "standard_deviation": 0.04, "sites": 5}, "bonds_of_the_added_Sn": {"O": {"mean_number": 4.4, "mean_length_angstrom": 2.1}}, "formation_energy_in_r2scan_ev": {"mean": 2.42, "standard_deviation": 0.15, "sites": 5}}, {"charge": "−1", "sites_by_where_its_carriers_lie": {"on or beside the defect": 6}, "sites_where_it_is_the_lowest_of_the_charges_tried_somewhere_in_the_gap": 4, "sites_by_unpaired_electrons": {"0": 6}, "bonds_of_the_added_Sn": {"O": {"mean_number": 3.8, "mean_length_angstrom": 2.17}, "Ga": {"mean_number": 0.5, "mean_length_angstrom": 2.92}}, "formation_energy_in_r2scan_ev": {"mean": 4.83, "standard_deviation": 0.6, "sites": 6}}], "film": {"cells": 6, "atoms_in_a_cell": {"Ga": 42, "O": 63}, "atoms_of_all_its_cells_by_number_of_bonds_in_r2scan": {"Ga": {"4": 111, "5": 120, "6": 21}, "O": {"2": 10, "3": 322, "4": 46}}, "density_in_r2scan_rvv10_g_per_cm3": 5.35, "static_dielectric_constant_in_r2scan": 11.3, "electronic_dielectric_constant_in_r2scan": 3.55, "gap_in_hse06_ev": 3.75, "gap_in_r2scan_ev": 2.55, "cells_found_to_trap_one_hole_stably_with_nothing_added_in_hse06": "6 of 6", "level_of_that_hole_above_valence_edge_in_hse06_ev": {"mean": 0.84, "standard_deviation": 0.19, "sites": 6}, "cells_found_to_trap_one_electron_stably_with_nothing_added_in_hse06": "0 of 6"}, "run_times": ["a batch of r²SCAN relaxations in our DFT code, 84 runs (105 atoms): 14 to 899 s each on 16 vCPUs (AMD EPYC).", "a batch of r²SCAN single points in our DFT code, 6 runs (105 atoms): 9 to 13 s each on 16 vCPUs (AMD EPYC).", "a batch of HSE06 relaxations in our DFT code, 32 runs (105 atoms): 70 to 552 s each on 16 vCPUs (AMD EPYC).", "a batch of HSE06 single points in our DFT code, 12 runs (105 atoms): 29 to 474 s each on 16 vCPUs (AMD EPYC)."]}